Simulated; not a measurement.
{"formula": "FrK2VO4", "space_group": "I-42m", "property": "band gap", "method": {"name": "HSE06, without phonons or spin–orbit coupling, but for the values that name the coupling", "program": "dft"}, "notes": ["The remaining notes are on the crystal's structure and ground state.", "Nearly all the compounds of Fr from which the hull is built are copies of like elements' compounds, so a missing competing phase is likelier than usual."], "values": {"band_gap_eV": 5.25, "gap_type": "direct", "valence_top_at": "Γ", "conduction_bottom_at": "Γ", "least_direct_gap_eV": 5.25, "band_gap_with_spin_orbit_eV": 5.18}, "structure": {"cell": {"a": 6.417, "c": 7.953}, "sites": [["Fr", "2a", 0, 0, 0], ["K", "4d", 0, 0.5, 0.25], ["V", "2b", 0, 0, 0.5], ["O", "8i", 0.1557, 0.1557, 0.3764]], "relaxed_in": "r²SCAN+U (U = 1 eV on V)", "starting_structure": "a guess, made by putting other elements into another crystal's structure, with its cell estimated from like compounds, by learned potentials and a fit to DFT's volumes"}, "ground_state": {"method": "r²SCAN+U", "program": "dft", "energy_above_hull_meV_per_atom": 17, "band_gap_eV": 4.28, "band_gap_with_spin_orbit_eV": 4.21, "magnetic_order": "none"}, "notes_on_the_results": {"notes": ["The gap with spin–orbit coupling is HSE06's, less the 0.07 eV that the coupling takes from the gap in r²SCAN on this structure."], "on_the_method": {"known_error": "In our tests on 35 oxides of early transition metals to which it gave over 4 eV, HSE06's gap was always wider than the measured one, mostly an edge of absorption, by 1.0 eV on average."}}, "run_times": {"this_property": ["HSE06 single point with band energies (8 atoms, 3×3×3 k-mesh, bands at 6 k-points): 18 s on 16 vCPUs (Intel Xeon).", "r²SCAN single point, 2 runs (8 atoms): 9 s (75 k-points) and 15 s (6×6×6 k-mesh) on 4 vCPUs (Intel Xeon).", "r²SCAN single point with band energies, 2 runs (8 atoms, 75 k-points): 10 s (bands at 12 k-points) and 14 s (bands at 59 k-points) on 4 vCPUs (Intel Xeon).", "r²SCAN+SOC single point with band energies (8 atoms, 75 k-points, with a search for the band edges over many further k-points): 35 s on 16 vCPUs (Intel Xeon).", "Together these used 17 vCPU-minutes.", "Of these, the runs added for a hybrid functional (methods run: HSE06) used 4.8 vCPU-minutes.", "Of these, the runs added for a study of the band edges with spin–orbit coupling (methods run: r²SCAN, r²SCAN+SOC) used 13 vCPU-minutes.", "A calculation may also rest on runs that weren't added for it."]}}